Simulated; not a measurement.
{"series": "Mg through openings in graphene", "what_changes": "the opening", "about": "These values are gathered from the members' own records, and the series may have further members that aren't given here. A pair of members is compared in the methods that have both. The methods disagree on it if two put it in opposite orders, each by more than any stated margin, and it's otherwise too close to tell if one is within that margin. Signs are counted likewise. A percentage is null where the mean size is within the margin. Agreement between methods doesn't show that they're right.", "quantities": [{"quantity": "the barrier for one neutral atom to pass through, from where it lands on the upper face (0 where it falls into the opening; a low one can hide a deep trap, as it leaves out the energy to get away), in eV", "methods_and_checks": ["Plane-wave PAW DFT in our DFT code, on a neutral, free-standing sheet. r²SCAN+rVV10 (in TaS₂ and NbS₂, rev-vdW-DF2) relaxed the minima and paths, which the learned potential PET-MAD-S 1.6 proposed, and the other functionals are single points at its structures. The barriers are unchecked, as we found no measured one for a metal's passage through a known opening. Against related measurements, mostly on supported sheets or bulk crystals, r²SCAN+rVV10 missed two of our marks. Taking a top under the free atom's energy plus 0.3 eV as passable, it gave 4 of 5 reported outcomes (3 of them inferred with DFT's help), but not the only one that was blocked, Au at bilayer silica. For K on graphene it gave a binding 46% (0.46 eV) stronger, and a height just over 7% lower, than those on graphite, against marks of 25% and 7%. It met our marks on 6 bond lengths in graphene's holes (1.2% off on average; 4 are EXAFS fits of N-doped carbon powders) and on adatoms' sites and magnetism (5 of 6 right, but not Co's site). The search can miss a lower path or minimum. A second one, with other random starts and twice the effort, moved 5 of 58 random cases' barriers by over 0.1 eV: one down by 0.4 eV (53%), and four up by 8 to 14%. Another learned potential led DFT to a barrier over 0.1 eV lower in 2 of 27 (by 4 to 5%), and to such a deeper minimum in 1 of 28 (by 7% of its binding). Cells about twice as large moved 10 barriers by 0.05 eV on average (1.5% of their mean, but 45% of the smallest), and their binding energies by up to 7%, though the cases that depend most on the k-mesh weren't among them. In 4 cases VASP, on the same structures, differed by up to 0.02 eV in the barrier (at most 8%) and up to 0.13 eV in the binding energy (29% of that one)."], "members": [{"member": "a 21.8° tilt boundary of pentagons and heptagons", "note": "In r²SCAN+rVV10 the cell's moment is 2 μB at the upper landing and 0 at the top, so the barrier assumes that the spin changes freely on the way.", "r²SCAN+rVV10": 6.26, "HSE06+rVV10": 6.59, "rev-vdW-DF2": 6.07, "RPBE": 5.85}, {"member": "a Stone–Wales defect", "r²SCAN+rVV10": 4.91, "HSE06+rVV10": 5.4, "rev-vdW-DF2": 5.01, "RPBE": 4.98}, {"member": "no defect", "r²SCAN+rVV10": 10.17, "HSE06+rVV10": 10.87, "rev-vdW-DF2": 10.05, "RPBE": 9.89}, {"member": "a single C vacancy", "r²SCAN+rVV10": 2.81, "HSE06+rVV10": 2.92, "rev-vdW-DF2": 2.78, "RPBE": 2.7}, {"member": "a single C vacancy whose 3 rim atoms are replaced by N", "note": "In r²SCAN+rVV10 the opening holds the atom 3.6 eV more tightly than the perfect sheet does, so getting away costs more than passing.", "r²SCAN+rVV10": 2.06, "HSE06+rVV10": 2.02, "rev-vdW-DF2": 2.11, "RPBE": 2.15}, {"member": "a divacancy", "note": "A trap lies on the path, out of which the atom has to climb about 0.9 eV in r²SCAN+rVV10, more than the barrier from above. In r²SCAN+rVV10 the opening holds the atom 1.8 eV more tightly than the perfect sheet does, so getting away costs more than passing.", "r²SCAN+rVV10": 0.14, "HSE06+rVV10": 0.29, "rev-vdW-DF2": 0.25, "RPBE": 0.32}, {"member": "a divacancy rebuilt as three pentagons and three heptagons", "r²SCAN+rVV10": 5.7, "HSE06+rVV10": 5.73, "rev-vdW-DF2": 6.0, "RPBE": 6.3}, {"member": "a divacancy whose 4 rim atoms are replaced by N", "note": "From above the atom relaxes as far as it does from below, so no barrier was found on the way in. What holds it back is the depth of its minimum. In r²SCAN+rVV10 the opening holds the atom 6.0 eV more tightly than the perfect sheet does, so getting away costs more than passing.", "r²SCAN+rVV10": 0.0}, {"member": "a divacancy whose 4 rim atoms are replaced by N and O in turn", "note": "From above the atom relaxes as far as it does from below, so no barrier was found on the way in. What holds it back is the depth of its minimum. In r²SCAN+rVV10 the opening holds the atom 3.3 eV more tightly than the perfect sheet does, so getting away costs more than passing.", "r²SCAN+rVV10": 0.0}, {"member": "a divacancy whose 4 rim atoms are replaced by O", "note": "In r²SCAN+rVV10 the opening holds the atom 0.6 eV more tightly than the perfect sheet does, so getting away costs more than passing. The top is a crossing of two electronic states, and not a smooth saddle. Other functionals would put that crossing elsewhere, so their single points there are probably too low. The finer k-mesh moved r²SCAN+rVV10's barrier from 0.23 to 0.10 eV, so it probably depends on the cell's size too.", "r²SCAN+rVV10": 0.1, "HSE06+rVV10": 0.08, "rev-vdW-DF2": 0.16, "RPBE": 0.3}, {"member": "a divacancy whose 4 rim atoms each carry one H", "r²SCAN+rVV10": 1.44, "HSE06+rVV10": 1.72, "rev-vdW-DF2": 1.74, "RPBE": 1.86}, {"member": "a trivacancy", "note": "In r²SCAN+rVV10 the opening holds the atom 3.1 eV more tightly than the perfect sheet does, so getting away costs more than passing.", "r²SCAN+rVV10": 0.19, "HSE06+rVV10": 0.38, "rev-vdW-DF2": 0.38, "RPBE": 0.53}, {"member": "a four-atom hole (one C and its three neighbours)", "note": "In r²SCAN+rVV10 the opening holds the atom 1.4 eV more tightly than the perfect sheet does, so getting away costs more than passing.", "r²SCAN+rVV10": 0.0, "HSE06+rVV10": 0.01, "rev-vdW-DF2": 0.02, "RPBE": 0.04}, {"member": "a four-atom hole (one C and its three neighbours) whose 6 rim atoms each carry one H", "note": "In r²SCAN+rVV10 the cell's moment is 2 μB at the upper landing and 0 at the top, so the barrier assumes that the spin changes freely on the way.", "r²SCAN+rVV10": 1.01, "HSE06+rVV10": 1.08, "rev-vdW-DF2": 0.91, "RPBE": 0.85}, {"member": "a six-atom hole (one ring)", "note": "From above the atom relaxes as far as it does from below, so no barrier was found on the way in. What holds it back is the depth of its minimum. In r²SCAN+rVV10 the opening holds the atom 4.5 eV more tightly than the perfect sheet does, so getting away costs more than passing.", "r²SCAN+rVV10": 0.0}, {"member": "a six-atom hole (one ring) whose 6 rim atoms are replaced by N", "note": "From above the atom relaxes as far as it does from below, so no barrier was found on the way in. What holds it back is the depth of its minimum. In r²SCAN+rVV10 the opening holds the atom 4.2 eV more tightly than the perfect sheet does, so getting away costs more than passing.", "r²SCAN+rVV10": 0.0}, {"member": "a six-atom hole (one ring) whose 6 rim atoms are replaced by O", "r²SCAN+rVV10": 0.26, "HSE06+rVV10": 0.42, "rev-vdW-DF2": 0.3, "RPBE": 0.52}, {"member": "a six-atom hole (one ring) whose 6 rim atoms each carry one F", "note": "A trap lies on the path, out of which the atom has to climb about 1.4 eV in r²SCAN+rVV10, more than the barrier from above.", "r²SCAN+rVV10": 0.04, "HSE06+rVV10": 0.08, "rev-vdW-DF2": 0.04, "RPBE": 0.07}, {"member": "a six-atom hole (one ring) whose 6 rim atoms each carry one H", "r²SCAN+rVV10": 2.11, "HSE06+rVV10": 2.4, "rev-vdW-DF2": 2.26, "RPBE": 2.3}], "agreement": {"margin": 0.1, "all methods": {"on_each_member's_sign": {"agree": 12, "disagree": 0, "too_close_to_tell": 3}, "on_each_pair's_order": {"agree": 94, "disagree": 1, "too_close_to_tell": 10}}, "HSE06+rVV10 against r²SCAN+rVV10": {"on_each_member's_sign": {"agree": 12, "disagree": 0, "too_close_to_tell": 3}, "on_each_pair's_order": {"agree": 96, "disagree": 0, "too_close_to_tell": 9}, "mean_difference": 0.186, "mean_absolute_difference_as_percent_of_the_mean_size": 7.8, "mean_absolute_difference_in_changes_between_members_as_percent_of_their_mean_size": 7.1}, "rev-vdW-DF2 against r²SCAN+rVV10": {"on_each_member's_sign": {"agree": 12, "disagree": 0, "too_close_to_tell": 3}, "on_each_pair's_order": {"agree": 94, "disagree": 0, "too_close_to_tell": 11}, "mean_difference": 0.0587, "mean_absolute_difference_as_percent_of_the_mean_size": 4.7, "mean_absolute_difference_in_changes_between_members_as_percent_of_their_mean_size": 5.1}, "RPBE against r²SCAN+rVV10": {"on_each_member's_sign": {"agree": 12, "disagree": 0, "too_close_to_tell": 3}, "on_each_pair's_order": {"agree": 95, "disagree": 1, "too_close_to_tell": 9}, "mean_difference": 0.0973, "mean_absolute_difference_as_percent_of_the_mean_size": 9.1, "mean_absolute_difference_in_changes_between_members_as_percent_of_their_mean_size": 9.6}}}, {"quantity": "the atom's binding energy in the deepest minimum that was found at the opening with the sheet's atoms in their places, from the free atom (positive where it binds), in eV", "methods_and_checks": ["Plane-wave PAW DFT in our DFT code, on a neutral, free-standing sheet. r²SCAN+rVV10 (in TaS₂ and NbS₂, rev-vdW-DF2) relaxed the minima and paths, which the learned potential PET-MAD-S 1.6 proposed, and the other functionals are single points at its structures. The barriers are unchecked, as we found no measured one for a metal's passage through a known opening. Against related measurements, mostly on supported sheets or bulk crystals, r²SCAN+rVV10 missed two of our marks. Taking a top under the free atom's energy plus 0.3 eV as passable, it gave 4 of 5 reported outcomes (3 of them inferred with DFT's help), but not the only one that was blocked, Au at bilayer silica. For K on graphene it gave a binding 46% (0.46 eV) stronger, and a height just over 7% lower, than those on graphite, against marks of 25% and 7%. It met our marks on 6 bond lengths in graphene's holes (1.2% off on average; 4 are EXAFS fits of N-doped carbon powders) and on adatoms' sites and magnetism (5 of 6 right, but not Co's site). The search can miss a lower path or minimum. A second one, with other random starts and twice the effort, moved 5 of 58 random cases' barriers by over 0.1 eV: one down by 0.4 eV (53%), and four up by 8 to 14%. Another learned potential led DFT to a barrier over 0.1 eV lower in 2 of 27 (by 4 to 5%), and to such a deeper minimum in 1 of 28 (by 7% of its binding). Cells about twice as large moved 10 barriers by 0.05 eV on average (1.5% of their mean, but 45% of the smallest), and their binding energies by up to 7%, though the cases that depend most on the k-mesh weren't among them. In 4 cases VASP, on the same structures, differed by up to 0.02 eV in the barrier (at most 8%) and up to 0.13 eV in the binding energy (29% of that one)."], "members": [{"member": "a 21.8° tilt boundary of pentagons and heptagons", "r²SCAN+rVV10": 0.16, "HSE06+rVV10": 0.02, "rev-vdW-DF2": -0.21, "RPBE": -0.57}, {"member": "a Stone–Wales defect", "r²SCAN+rVV10": 0.17, "HSE06+rVV10": 0.0, "rev-vdW-DF2": -0.14, "RPBE": -0.46}, {"member": "no defect", "r²SCAN+rVV10": 0.14, "HSE06+rVV10": 0.17, "rev-vdW-DF2": 0.15, "RPBE": -0.05}, {"member": "a single C vacancy", "r²SCAN+rVV10": 2.04, "HSE06+rVV10": 1.96, "rev-vdW-DF2": 1.68, "RPBE": 1.23}, {"member": "a single C vacancy whose 3 rim atoms are replaced by N", "r²SCAN+rVV10": 3.79, "HSE06+rVV10": 3.6, "rev-vdW-DF2": 3.39, "RPBE": 2.88}, {"member": "a divacancy", "r²SCAN+rVV10": 1.98, "HSE06+rVV10": 1.72, "rev-vdW-DF2": 1.09, "RPBE": 0.47}, {"member": "a divacancy rebuilt as three pentagons and three heptagons", "r²SCAN+rVV10": 1.09, "HSE06+rVV10": 1.03, "rev-vdW-DF2": 0.67, "RPBE": 0.32}, {"member": "a divacancy whose 4 rim atoms are replaced by N", "r²SCAN+rVV10": 6.11, "HSE06+rVV10": 5.93, "rev-vdW-DF2": 5.45, "RPBE": 4.76}, {"member": "a divacancy whose 4 rim atoms are replaced by N and O in turn", "r²SCAN+rVV10": 3.48, "HSE06+rVV10": 3.32, "rev-vdW-DF2": 2.85, "RPBE": 2.15}, {"member": "a divacancy whose 4 rim atoms are replaced by O", "note": "The top is a crossing of two electronic states, and not a smooth saddle. Other functionals would put that crossing elsewhere, so their single points there are probably too low. The finer k-mesh moved r²SCAN+rVV10's barrier from 0.23 to 0.10 eV, so it probably depends on the cell's size too.", "r²SCAN+rVV10": 0.79, "HSE06+rVV10": 0.53, "rev-vdW-DF2": 0.36, "RPBE": -0.24}, {"member": "a divacancy whose 4 rim atoms each carry one H", "r²SCAN+rVV10": 0.18, "HSE06+rVV10": 0.2, "rev-vdW-DF2": 0.19, "RPBE": -0.06}, {"member": "a trivacancy", "r²SCAN+rVV10": 3.2, "HSE06+rVV10": 3.13, "rev-vdW-DF2": 2.76, "RPBE": 2.24}, {"member": "a four-atom hole (one C and its three neighbours)", "r²SCAN+rVV10": 1.57, "HSE06+rVV10": 1.4, "rev-vdW-DF2": 0.86, "RPBE": 0.42}, {"member": "a four-atom hole (one C and its three neighbours) whose 6 rim atoms each carry one H", "r²SCAN+rVV10": 0.48, "HSE06+rVV10": 0.39, "rev-vdW-DF2": 0.25, "RPBE": -0.12}, {"member": "a six-atom hole (one ring)", "r²SCAN+rVV10": 4.59, "HSE06+rVV10": 4.62, "rev-vdW-DF2": 4.76, "RPBE": 4.3}, {"member": "a six-atom hole (one ring) whose 6 rim atoms are replaced by N", "r²SCAN+rVV10": 4.35, "HSE06+rVV10": 3.95, "rev-vdW-DF2": 4.0, "RPBE": 3.53}, {"member": "a six-atom hole (one ring) whose 6 rim atoms are replaced by O", "r²SCAN+rVV10": 0.17, "HSE06+rVV10": 0.2, "rev-vdW-DF2": 0.19, "RPBE": -0.04}, {"member": "a six-atom hole (one ring) whose 6 rim atoms each carry one F", "note": "In r²SCAN+rVV10 a minimum with an atom of the sheet out of its place lies 1.91 eV deeper.", "r²SCAN+rVV10": 1.4, "HSE06+rVV10": 0.8, "rev-vdW-DF2": 0.83, "RPBE": 0.12}, {"member": "a six-atom hole (one ring) whose 6 rim atoms each carry one H", "r²SCAN+rVV10": 0.22, "HSE06+rVV10": 0.23, "rev-vdW-DF2": 0.2, "RPBE": -0.05}], "agreement": {"margin": 0.1, "all methods": {"on_each_member's_sign": {"agree": 11, "disagree": 4, "too_close_to_tell": 4}, "on_each_pair's_order": {"agree": 141, "disagree": 6, "too_close_to_tell": 24}}, "HSE06+rVV10 against r²SCAN+rVV10": {"on_each_member's_sign": {"agree": 17, "disagree": 0, "too_close_to_tell": 2}, "on_each_pair's_order": {"agree": 154, "disagree": 1, "too_close_to_tell": 16}, "mean_difference": -0.143, "mean_absolute_difference_as_percent_of_the_mean_size": 8.2, "mean_absolute_difference_in_changes_between_members_as_percent_of_their_mean_size": 8.4}, "rev-vdW-DF2 against r²SCAN+rVV10": {"on_each_member's_sign": {"agree": 17, "disagree": 2}, "on_each_pair's_order": {"agree": 149, "disagree": 0, "too_close_to_tell": 22}, "mean_difference": -0.346, "mean_absolute_difference_as_percent_of_the_mean_size": 19.5, "mean_absolute_difference_in_changes_between_members_as_percent_of_their_mean_size": 15.9}, "RPBE against r²SCAN+rVV10": {"on_each_member's_sign": {"agree": 11, "disagree": 4, "too_close_to_tell": 4}, "on_each_pair's_order": {"agree": 142, "disagree": 6, "too_close_to_tell": 23}, "mean_difference": -0.794, "mean_absolute_difference_as_percent_of_the_mean_size": 42.0, "mean_absolute_difference_in_changes_between_members_as_percent_of_their_mean_size": 23.9}}}]}